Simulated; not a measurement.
{"material": "amorphous Al₅₈Si₂₉B₁₃ oxide", "family": "silicate glasses and oxynitrides", "design": {"base": "Al", "second": "B", "second_percent": 13, "third": "Si", "third_percent": 29, "fourth": null, "fourth_percent": 0, "nitrogen": 0}, "nominal_atomic_percent": {"Al": 21.93, "B": 4.91, "O": 62.19, "Si": 10.96}, "method": "One cell of this glass, which learned potentials quenched from the melt and DFT then relaxed. One cell's values scatter about the glass's. Springs kept the hot anions from pairing. So fast a quench leaves more disorder than a real glass has, and the composition may really crystallise or unmix. VASP then calculated the cells in r²SCAN+rVV10 at one k-point, without spin. A cell counts as relaxed if no force is over 0.15 eV/Å. A learned potential proposes how the ions follow a strain or a field, and directions in which it slides are pinned. That can leave one cell's modulus a fifth too high. The moduli are Voigt's averages, an upper bound. Neighbours are counted within 1.32 times the cation's usual distance to its three nearest anions, and their means are over the cations. The mean bond length averages each kind of bond's median. The formation energy is from the elements' crystals and molecules, whose runs had their own cutoff and k-meshes, with no correction. The electrons' responses are plain r²SCAN's. The spectrum is of independent electrons on a finer mesh, with the empty bands raised by HSE06's shift. Tauc's line is fitted where α is 30,000 to 200,000 per cm, and no gap is given where it ends well below the cells' lowest transitions. The index is at 633 nm, from ε∞ in a finite field, with that spectrum's dispersion.", "check_against_measurements": {"summary": "Against measurements on dense films and bulk glasses of oxides and oxynitrides, this method's mean error, and its root-mean-square error in a change, were: density 1% low and 5% (45 cases); Young's modulus 18% low and 21% (29 cases); index 1% high and 3% (34 cases); dielectric constant κ 3% low and 37% (76 cases); Tauc gap 13% low and 23% (31 cases, and 1 with no value). Over amorphous materials of all sorts, they were 1% high and 2% for 50 bond lengths, and 1% high and 13% for 53 coordination numbers. No formation energy or thermal conductivity was compared.", "properties": {"density": {"bar": "met", "least_change_taken_as_resolved": "12%"}, "Young's modulus": {"bar": "missed, with an error in a change of 21% (23% among films), against a bar of 11% and 64% for predicting no change", "least_change_taken_as_resolved": "26%"}, "refractive index": {"bar": "missed, with an error in a change of 4.1% among films, against a bar of 3.5% and 19% for predicting no change", "least_change_taken_as_resolved": "7%"}, "dielectric constant κ": {"bar": "missed, with an error in a change of 37% (45% among films), against a bar of 15% and 90% for predicting no change", "least_change_taken_as_resolved": "57%"}, "Tauc gap": {"bar": "missed, with an error in a change of 23%, against a bar of 9% and 39% for predicting no change", "least_change_taken_as_resolved": "26%"}, "mean bond length": {"bar": "missed, with an error in a change of 2.7% among films, against a bar of 2% and 22% for predicting no change", "least_change_taken_as_resolved": "4%"}, "mean coordination number": {"bar": "missed, with an error in a change of 13% (15% among films), against a bar of 10% and 69% for predicting no change", "least_change_taken_as_resolved": "17%"}}}, "atoms_in_the_cell": {"Al": 21, "B": 5, "O": 61, "Si": 11}, "density_g_per_cm3": 2.511, "youngs_modulus_gpa": 91.4, "mean_coordination": 4.108, "mean_bond_length_angstrom": 1.702, "formation_energy_ev_per_atom": -3.009, "static_dielectric_constant": 5.376, "refractive_index": 1.547, "tauc_gap_ev": 6.237, "bulk_modulus_gpa": 55.739, "shear_modulus_gpa": 37.254, "electronic_dielectric_constant": 2.364, "hse06_gap_between_levels_at_gamma_ev": 5.85, "failures": [], "structure_from_the_learned_potential": {"cubic_cell_side_angstrom": 10.817, "positions_angstrom": {"Al": [[0.663, 4.211, 7.149], [5.204, 7.181, 4.96], [3.712, 2.964, 0.829], [8.55, 4.921, 6.426], [6.46, 10.449, 9.722], [0.798, 2.36, 10.083], [1.531, 3.565, 2.127], [3.525, 5.701, 0.587], [2.884, 5.638, 6.023], [10.784, 6.558, 4.991], [8.023, 9.335, 2.666], [6.42, 9.929, 6.482], [9.859, 0.39, 10.162], [5.513, 3.023, 8.792], [5.702, 6.968, 10.545], [8.975, 10.306, 4.902], [6.835, 4.779, 1.126], [7.924, 7.546, 5.592], [0.772, 8.284, 3.183], [4.713, 2.932, 6.051], [1.882, 10.345, 8.79]], "B": [[4.254, 0.899, 8.267], [2.073, 4.805, 9.009], [3.331, 7.515, 3.481], [10.149, 10.63, 2.212], [5.425, 3.05, 3.182]], "O": [[9.16, 6.257, 5.374], [4.563, 6.379, 6.48], [1.047, 2.779, 6.248], [0.019, 4.343, 1.967], [8.433, 5.325, 2.627], [7.065, 9.671, 8.224], [4.382, 10.807, 3.832], [1.746, 2.78, 3.634], [3.962, 9.899, 1.419], [4.564, 8.221, 3.458], [10.679, 6.706, 3.157], [3.003, 4.501, 1.735], [8.494, 8.63, 4.224], [4.033, 7.409, 0.463], [1.223, 9.351, 7.493], [5.378, 4.198, 7.398], [6.291, 8.309, 5.773], [3.324, 1.618, 5.485], [9.559, 9.98, 9.005], [1.889, 2.523, 0.697], [7.222, 6.017, 6.931], [4.732, 10.35, 6.39], [2.334, 7.779, 2.67], [5.251, 5.311, 0.544], [10.543, 10.541, 5.566], [7.225, 2.938, 8.954], [8.844, 8.422, 6.864], [2.838, 9.352, 9.88], [2.966, 0.684, 8.079], [10.117, 0.43, 1.047], [9.041, 10.776, 3.096], [0.679, 8.183, 5.016], [6.394, 9.753, 2.437], [8.61, 8.674, 1.176], [7.27, 6.511, 0.506], [2.518, 5.456, 10.055], [6.607, 6.296, 4.296], [2.235, 5.201, 7.696], [5.548, 6.449, 8.924], [6.328, 4.164, 2.807], [4.749, 2.489, 2.167], [5.643, 8.937, 10.424], [3.311, 3.974, 5.55], [1.115, 5.483, 5.638], [2.33, 10.02, 5.195], [4.389, 3.079, 10.083], [4.923, 1.906, 7.511], [8.499, 7.713, 9.461], [9.728, 2.256, 10.013], [5.468, 2.81, 4.494], [7.737, 3.419, 0.591], [5.028, 0.467, 9.309], [7.564, 0.065, 5.661], [9.822, 4.472, 7.42], [1.189, 3.708, 9.004], [3.443, 6.584, 4.471], [7.908, 4.028, 5.049], [0.299, 9.748, 2.552], [9.842, 6.413, 0.667], [0.781, 0.661, 9.609], [7.746, 0.753, 10.346]], "Si": [[3.998, 9.018, 0.06], [3.695, 0.039, 5.291], [0.938, 9.593, 5.951], [8.08, 2.416, 10.203], [7.379, 4.929, 3.866], [4.861, 9.758, 2.748], [8.63, 7.401, 0.22], [2.178, 2.777, 5.151], [9.971, 5.647, 2.09], [5.722, 5.801, 7.506], [8.59, 8.923, 8.346]]}}, "structure_relaxed_by_dft": {"cubic_cell_side_angstrom": 10.801, "positions_angstrom": {"Al": [[0.665, 4.215, 7.141], [5.199, 7.179, 4.95], [3.711, 2.942, 0.822], [8.536, 4.921, 6.423], [6.452, 10.429, 9.711], [0.798, 2.351, 10.061], [1.53, 3.54, 2.12], [3.52, 5.686, 0.588], [2.881, 5.632, 6.012], [10.766, 6.54, 4.983], [8.026, 9.336, 2.66], [6.412, 9.92, 6.488], [9.843, 0.392, 10.15], [5.504, 3.025, 8.767], [5.69, 6.958, 10.547], [8.962, 10.338, 4.897], [6.826, 4.778, 1.128], [7.923, 7.548, 5.578], [0.76, 8.282, 3.18], [4.709, 2.929, 6.035], [1.869, 10.319, 8.778]], "B": [[4.241, 0.887, 8.243], [2.069, 4.807, 9.0], [3.315, 7.505, 3.472], [10.145, 10.647, 2.217], [5.425, 3.026, 3.169]], "O": [[9.135, 6.243, 5.347], [4.554, 6.384, 6.471], [1.042, 2.773, 6.252], [0.023, 4.328, 1.969], [8.424, 5.312, 2.624], [7.059, 9.643, 8.217], [4.383, 10.791, 3.831], [1.733, 2.763, 3.63], [3.953, 9.893, 1.416], [4.553, 8.216, 3.455], [10.659, 6.7, 3.151], [3.003, 4.477, 1.729], [8.487, 8.646, 4.225], [4.023, 7.397, 0.477], [1.208, 9.323, 7.488], [5.366, 4.201, 7.381], [6.289, 8.306, 5.765], [3.31, 1.61, 5.478], [9.543, 9.951, 9.014], [1.892, 2.505, 0.687], [7.21, 6.022, 6.917], [4.728, 10.343, 6.395], [2.318, 7.766, 2.658], [5.244, 5.302, 0.545], [10.538, 10.537, 5.55], [7.219, 2.914, 8.904], [8.853, 8.385, 6.863], [2.826, 9.328, 9.862], [2.95, 0.67, 8.062], [10.11, 0.457, 1.048], [9.026, 10.79, 3.097], [0.666, 8.164, 5.011], [6.393, 9.731, 2.426], [8.625, 8.671, 1.176], [7.256, 6.515, 0.535], [2.494, 5.467, 10.053], [6.589, 6.287, 4.279], [2.24, 5.204, 7.685], [5.547, 6.451, 8.92], [6.326, 4.144, 2.797], [4.755, 2.463, 2.147], [5.638, 8.92, 10.416], [3.307, 3.968, 5.536], [1.11, 5.458, 5.624], [2.335, 9.979, 5.19], [4.38, 3.075, 10.058], [4.906, 1.908, 7.496], [8.486, 7.684, 9.45], [9.718, 2.256, 9.98], [5.464, 2.786, 4.484], [7.73, 3.432, 0.564], [5.021, 0.447, 9.282], [7.565, 0.084, 5.697], [9.815, 4.502, 7.423], [1.191, 3.7, 8.987], [3.433, 6.576, 4.465], [7.885, 4.016, 5.058], [0.309, 9.764, 2.573], [9.832, 6.393, 0.659], [0.782, 0.654, 9.598], [7.734, 0.754, 10.331]], "Si": [[3.988, 9.002, 0.06], [3.689, 0.033, 5.288], [0.934, 9.569, 5.942], [8.071, 2.416, 10.17], [7.367, 4.916, 3.863], [4.859, 9.743, 2.742], [8.621, 7.389, 0.226], [2.169, 2.769, 5.147], [9.959, 5.634, 2.087], [5.71, 5.806, 7.497], [8.581, 8.896, 8.338]]}}, "run_times": ["melt and quench on the learned potential PET-MAD-S 1.6 (with VASP's single points, to correct its pressure), 6 runs (98 to 103 atoms): 5,914 to 6,468 s each on 4 vCPUs (AMD EPYC).", "r²SCAN+rVV10 relaxation in VASP, 6 runs (98 to 103 atoms): 187 to 350 s each on 16 vCPUs (AMD EPYC, Intel Xeon).", "r²SCAN response to a field in VASP, 4 runs (98 to 103 atoms): 509 to 1,996 s each on 16 vCPUs (AMD EPYC, Intel Xeon).", "r²SCAN response to a field in VASP (again, by damped steps, as the Born charges had missed their sum rule) (98 atoms): 1,725 s on 16 vCPUs (AMD EPYC).", "r²SCAN+rVV10 force constants in VASP, 4 runs (98 to 103 atoms): 390 to 601 s each on 16 vCPUs (AMD EPYC, Intel Xeon).", "r²SCAN+rVV10 elastic constants in VASP, 5 runs (98 to 103 atoms): 752 to 2,762 s each on 16 vCPUs (AMD EPYC, Intel Xeon).", "HSE06 levels in VASP, 4 runs (98 to 103 atoms): 95 to 127 s each on 16 vCPUs (AMD EPYC, Intel Xeon).", "r²SCAN optical spectrum in VASP, 4 runs (98 to 103 atoms): 348 to 557 s each on 16 vCPUs (AMD EPYC, Intel Xeon).", "r²SCAN+rVV10 elastic constants in VASP, with no result: 677 s on 16 vCPUs (AMD EPYC)."]}